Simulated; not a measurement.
{"formula": "V2RhIr", "space_group": "Cmmm", "property": "relaxed structure and formation energy", "method": {"name": "r²SCAN", "program": "dft", "known_error": "On magnetic metals in our tests, it missed measured formation enthalpies by 0.08 eV per atom and volumes by 2% on average. Its competing phases and elements may have used any of our builds. Put on one zero, their energies agreed within 0.13 meV per atom in nine of ten, but about one magnetic run in fifty ended in another state."}, "notes": ["A learned potential took the relaxation's first steps, and DFT finished it. No distortion of lower symmetry was looked for, except any that an order of spins or orbitals brings, so the crystal may be unstable against one.", "The values with spin–orbit coupling rest on a further run, with no atom moved and the spins started along c. All the others leave it out.", "The hull is built from a list of measured and predicted phases of these elements, in the same method. Most of those were relaxed by a learned potential and then loosely by DFT, which in a few left the potential's cell as it was.", "In our tests the cohesive energies of 22 transition metals missed by 0.4 eV per atom on average, and a compound carries its elements' errors in proportion.", "The states at the Fermi level are averaged over about 0.1 eV.", "A label such as V1 counts that element's sites, in the structure's order.", "The formation energy is relative to bcc V, fcc Rh and fcc Ir.", "Our list of phases has no other structure of this formula, so none was compared."], "caution": "Some of these results are doubtful; see the notes after them.", "values": {"formation_energy_eV_per_atom": -0.509, "energy_above_hull_meV_per_atom": 21, "cohesive_energy_eV_per_atom": 5.99, "band_gap_eV": 0.0, "states_at_fermi_level_per_eV_per_atom": 0.59, "unenhanced_sommerfeld_coefficient_mJ_per_K2_per_mol_of_atoms": 1.38, "density_g_per_cm3": 12.11, "volume_Å3_per_atom": 13.61, "magnetic_order": "antiferromagnetic", "kind_of_order_is_decided_in_this_method": true, "net_moment_μB_per_formula_unit": 0.0, "formation_energy_with_spin_orbit_eV_per_atom": -0.508, "band_gap_with_spin_orbit_eV": 0.0, "states_at_fermi_level_with_spin_orbit_per_eV_per_atom": 0.6, "dimensions_of_bonding": 3, "is_polar": false, "nearest_neighbours_Å": {"V–Ir": 2.53, "V–V": 2.58, "V–Rh": 2.62}, "neighbours": {"V1": "4 V at 2.58 Å, 4 Rh at 2.62 Å and 4 Ir at 2.81 Å [cuboctahedron]", "V2": "4 Ir at 2.53 Å, 4 Rh at 2.62 Å and 4 V at 2.98 Å [cuboctahedron]", "V3": "5 V (2 at 2.58, 2 at 2.98 and 1 at 3.28 Å), 4 Ir (2 at 2.58 and 2 at 2.72 Å) and 4 Rh at 2.68 Å", "Rh": "8 V (4 at 2.62 and 4 at 2.68 Å) and 4 Ir at 2.78 Å [cuboctahedron]", "Ir": "8 V at 2.53 to 2.81 Å and 4 Rh at 2.78 Å"}, "shortest_distances_of_other_pairs_Å": {"Ir–Ir": 3.13, "Rh–Rh": 3.55}, "lowest_mixture_of_other_formulas": [{"formula": "V3Ir", "space_group": "Pm-3n", "share_of_atoms": 0.333, "formation_energy_eV_per_atom": -0.563, "structure_is_from": "the Materials Project"}, {"formula": "VIr", "space_group": "Cmmm", "share_of_atoms": 0.333, "formation_energy_eV_per_atom": -0.605, "structure_is_from": "the Materials Project"}, {"formula": "VRh3", "space_group": "P6_3/mmc", "share_of_atoms": 0.333, "formation_energy_eV_per_atom": -0.424, "structure_is_from": "the Materials Project"}], "energy_above_that_mixture_meV_per_atom": 21}, "structure": {"cell": {"a": 7.101, "b": 7.724, "c": 3.97}, "sites": [["V", "2a", 0, 0, 0], ["V", "2b", 0.5, 0, 0], ["V", "4j", 0, 0.2124, 0.5], ["Rh", "4e", 0.25, 0.25, 0], ["Ir", "4h", 0.2796, 0, 0.5]], "relaxed_in": "r²SCAN", "before_relaxation": {"source": "a calculated one, made by putting other elements into a structure from the Materials Project or the Crystallography Open Database and relaxing it with the learned potential PET-OMat", "space_group": "Cmmm", "cell": {"a": 7.173, "b": 7.769, "c": 3.968}, "sites": [["V", "2a", 0, 0, 0], ["V", "2b", 0.5, 0, 0], ["V", "4j", 0, 0.2158, 0.5], ["Rh", "4e", 0.25, 0.25, 0], ["Ir", "4h", 0.2753, 0, 0.5]]}}, "notes_on_the_results": {"notes": ["The VRh₃ in the mixture lies 9 meV per atom below a measured form, which is in space group Pm-3m (COD 1523066).", "DFT often gives a metal weak moments that the real one lacks, so this one's may not be real."]}, "run_times": {"relaxation_and_ground_state": ["r²SCAN single point (8 atoms, 90 k-points, spin-polarised): 58 s on 4 vCPUs (Intel Xeon).", "r²SCAN relaxation, 6 runs (8 atoms): from 8 s (784 k-points, 4 steps) to 24 s (336 k-points, spin-polarised, 8 steps) on 16 vCPUs (AMD EPYC), summing to 1.8 min.", "r²SCAN single point, 9 runs (8 atoms): from 9 s (90 k-points, spin-polarised) to 51 s (448 k-points, spin-polarised, light settings) on 4 vCPUs, summing to 4.5 min.", "r²SCAN single point, 6 runs (spin-polarised): from 10 s (16 atoms, 224 k-points, light settings) to 49 s (8 atoms, 784 k-points) on 16 vCPUs, summing to 2.2 min.", "r²SCAN single point with band energies (8 atoms, 784 k-points, bands at 336 k-points, spin-polarised): 51 s on 16 vCPUs (Intel Xeon).", "r²SCAN single point with density of states (8 atoms, 192 k-points, 1,536-point k-mesh for the density of states, spin-polarised): 27 s on 16 vCPUs (Intel Xeon).", "r²SCAN+SOC single point with density of states (8 atoms, 192 k-points, 1,536-point k-mesh for the density of states): 45 s on 16 vCPUs (AMD EPYC).", "Together these used 2.0 vCPU-hours."]}}